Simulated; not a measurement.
{"formula": "NbGa3", "space_group": "I4/mmm", "property": "surface energy and work function", "of": {"face": "(1 1 2)", "termination": "NbGa3, with NbGa3 at 2.28 Å beneath it as cut"}, "method": {"name": "r²SCAN on a slab", "program": "dft", "known_error": "In our r²SCAN tests, work functions were 0.2 eV too low on average and up to 0.7 (37 faces of 16 crystals), and five elements' mean surface energies within 21% of measurement; compounds' are untested."}, "notes": ["The surface stress is rough: in our test on one face of a metal, it went from 0.8 to 1.9 N/m with the mesh and the thickness.", "The cut breaks 21.9 Ga–Ga (2.68 to 2.89 Å) and 21.9 Nb–Ga (2.68 to 2.89 Å) bonds per nm², for the two new faces together.", "The slab is bare and stoichiometric. A learned potential (PET-OMat) chose its cut and starting positions, from which r²SCAN relaxed it. A reconstruction may have been missed, and no other thickness was tried."], "structure": {"cell": {"a": 3.791, "c": 8.721}, "sites": [["Nb", "2a", 0, 0, 0], ["Ga", "2b", 0, 0, 0.5], ["Ga", "4d", 0, 0.5, 0.25]], "relaxed_in": "r²SCAN", "starting_structure": "a measured one from the Crystallography Open Database", "slab": {"atoms": 28, "thickness_A": 16.0, "surface_cell": {"a": 5.12, "b": 5.36, "gamma": 90.0}}}, "values": {"surface_energy_J_per_m2": 1.36, "work_function_eV": 4.27, "tensile_surface_stress_averaged_over_directions_N_per_m": 3.1, "outer_atoms_move_out_from_slab_middle_A": {"Nb": -0.1, "Ga": {"least": 0.05, "greatest": 0.36}}}, "ground_state": {"method": "r²SCAN", "program": "dft", "energy_above_hull_meV_per_atom": 0, "magnetic_order": "none"}, "run_times": {"this_property": ["The learned potential PET-OMat, first guess at the structure, which DFT may not use (4 atoms): 10 s on 4 vCPUs (AMD EPYC).", "The learned potential PET-OMat, screening and relaxations of candidate slabs, 3 runs (at most 112 atoms): from 22 s (1 face) to 2.8 min (13 faces) on 16 vCPUs, summing to 3.6 min.", "r²SCAN relaxation in a fixed cell, 4 runs (cell with vacuum): from 17 s (16 atoms, 100 k-points, 5 steps) to 48 s (32 atoms, 40 k-points, 5 steps) on 16 vCPUs (AMD EPYC), summing to 2.2 min.", "r²SCAN single point, 4 runs: from 22 s (8 atoms, 1,672 k-points) to 51 s (32 atoms, 88 k-points, cell with vacuum) on 16 vCPUs (AMD EPYC), summing to 2.3 min.", "r²SCAN single point, 4 runs: from 10 s (4 atoms, 15×15×15 k-mesh) to 51 s (4 atoms, 3,509 k-points) on 4 vCPUs (AMD EPYC), summing to 2.3 min.", "Together these used 2.3 vCPU-hours.", "These runs were for 4 cuts of its faces together."]}}